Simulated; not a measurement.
{"formula": "Li2HPO3·H2O", "space_group": "P2_1/c", "property": "relaxed structure and formation energy", "method": {"name": "r²SCAN+rVV10", "program": "dft", "known_error": "On layered crystals in our tests, it missed measured formation enthalpies by 0.08 eV per atom and volumes by 1.9% on average. Its competing phases and elements may have used any of our builds. Put on one zero, their energies agreed within 0.13 meV per atom in nine of ten, but about one magnetic run in fifty ended in another state."}, "notes": ["The hull is built from a list of measured and predicted phases of these elements, in the same method. Most of those were relaxed by a learned potential and then loosely by DFT, which in a few left the potential's cell as it was.", "The formation energy leaves out zero-point energy, which matters with so much hydrogen.", "A label such as Li1 counts that element's sites, in the structure's order.", "The formation energy is relative to bcc Li, H₂ molecules, black P (measured enthalpies usually start from red P or else from white P, which lies higher) and O₂ molecules.", "Our list of phases has no other structure of this formula, so none was compared.", "The gap in r²SCAN+rVV10 is typically 20 to 30% too narrow, by our tests."], "structure": {"cell": {"a": 4.985, "b": 8.975, "c": 16.646, "beta": 93.41}, "sites": [["Li", "4e", 0.1771, 0.1478, 0.0468], ["Li", "4e", 0.1887, 0.6796, 0.6114], ["Li", "4e", 0.3047, 0.6686, 0.9461], ["Li", "4e", 0.3069, 0.1569, 0.4399], ["H", "4e", 0.0755, 0.7358, 0.2511], ["H", "4e", 0.2271, 0.0111, 0.8078], ["H", "4e", 0.2271, 0.0632, 0.288], ["H", "4e", 0.3062, 0.0225, 0.6818], ["H", "4e", 0.2884, 0.0802, 0.1984], ["H", "4e", 0.3886, 0.7341, 0.2426], ["P", "4e", 0.2002, 0.0113, 0.602], ["P", "4e", 0.3023, 0.0019, 0.8905], ["O", "4e", 0.1054, 0.5066, 0.8952], ["O", "4e", 0.18, 0.6394, 0.4222], ["O", "4e", 0.185, 0.1425, 0.9276], ["O", "4e", 0.2238, 0.7112, 0.7281], ["O", "4e", 0.2623, 0.1378, 0.2473], ["O", "4e", 0.3021, 0.1481, 0.5581], ["O", "4e", 0.3106, 0.6331, 0.0671], ["O", "4e", 0.3907, 0.0002, 0.1028]], "relaxed_in": "r²SCAN+rVV10", "before_relaxation": {"source": "a calculated one from the Materials Project", "space_group": "P2_1/c", "cell": {"a": 5.107, "b": 9.084, "c": 18.218, "beta": 91.48}, "sites": [["Li", "4e", 0.18, 0.1455, 0.0448], ["Li", "4e", 0.1861, 0.6797, 0.6097], ["Li", "4e", 0.3075, 0.67, 0.95], ["Li", "4e", 0.3081, 0.1567, 0.4445], ["H", "4e", 0.0638, 0.7433, 0.242], ["H", "4e", 0.2365, 0.0121, 0.8213], ["H", "4e", 0.2367, 0.0657, 0.2849], ["H", "4e", 0.285, 0.0279, 0.6677], ["H", "4e", 0.2853, 0.0883, 0.2019], ["H", "4e", 0.3742, 0.7435, 0.237], ["P", "4e", 0.1956, 0.012, 0.5941], ["P", "4e", 0.3049, 0.0021, 0.8969], ["O", "4e", 0.1048, 0.5079, 0.9047], ["O", "4e", 0.1807, 0.6384, 0.4261], ["O", "4e", 0.1839, 0.1421, 0.9313], ["O", "4e", 0.2134, 0.7058, 0.7201], ["O", "4e", 0.2652, 0.1427, 0.2483], ["O", "4e", 0.3061, 0.1466, 0.5534], ["O", "4e", 0.3111, 0.634, 0.0651], ["O", "4e", 0.3937, 0.0006, 0.0989]]}}, "values": {"formation_energy_eV_per_atom": -1.824, "energy_above_hull_meV_per_atom": 18, "cohesive_energy_eV_per_atom": 4.34, "band_gap_eV": 6.82, "gap_is_direct": true, "least_direct_gap_eV": 6.82, "density_g_per_cm3": 2.0, "volume_Å3_per_atom": 9.29, "magnetic_order": "none", "dimensions_of_bonding": 2, "is_polar": false, "nearest_neighbours_Å": {"H–O": 0.97, "H–P": 1.4, "P–O": 1.52, "Li–O": 1.87}, "neighbours": {"Li1, Li2, Li3 and Li4": "4 O at 1.87 to 2.04 Å [LiO₄, with angles of 94 to 122°]", "H1, H5 and H6": "1 O at 0.98 Å, facing 1 O at 1.85 to 1.94 Å (O–H···O 157 to 169°)", "H2 and H4": "1 P at 1.40 to 1.41 Å", "H3": "1 O at 0.97 Å, facing 1 O at 2.02 Å (O–H···O 154°)", "P1 and P2": "1 H at 1.40 to 1.41 Å and 3 O at 1.52 to 1.54 Å", "O1, O2 and O8": "1 P at 1.52 to 1.53 Å and 2 Li at 1.87 to 1.93 Å", "O3, O6 and O7": "1 P at 1.53 to 1.54 Å and 3 Li at 1.91 to 2.04 Å", "O4": "2 H at 0.98 Å (108° apart) and 1 Li at 1.96 Å", "O5": "2 H at 0.97 and 0.98 Å (105° apart)"}, "shortest_distances_of_other_pairs_Å": {"Li–Li": 2.61}, "lowest_mixture_of_other_formulas": [{"formula": "Li3PO4", "space_group": "Pmn2_1", "share_of_atoms": 0.4, "formation_energy_eV_per_atom": -2.618, "structure_is_from": "the Materials Project"}, {"formula": "LiH2PO4", "space_group": "Pna2_1", "share_of_atoms": 0.4, "formation_energy_eV_per_atom": -1.984, "structure_is_from": "the Materials Project"}, {"formula": "H2", "space_group": "I4/mmm", "share_of_atoms": 0.2, "formation_energy_eV_per_atom": -0.004, "structure_is_from": "the Materials Project"}], "energy_above_that_mixture_meV_per_atom": 18}, "notes_on_the_results": {"notes": ["DFT reaches this structure both by itself and after a learned potential has taken the relaxation's first steps. No distortion of lower symmetry was looked for, except any that an order of spins or orbitals brings, so the crystal may be unstable against one.", "Through their 4 O, Li1 and Li3 each share an edge with 1 Li, and corners with 4 Li (Li–O–Li 99 to 110°) and 4 P. Through its 4 O, Li2 shares corners with 5 Li (Li–O–Li 100 to 110°) and 3 P. Through its 4 O, Li4 shares edges with 2 Li, and corners with 3 Li (Li–O–Li 99 to 105°) and 4 P. Through its 3 O, P1 shares corners with 8 Li. Through its 3 O, P2 shares corners with 7 Li.", "The strongest bonds, judged by their lengths, form layers and separate H₂O groups, and the shortest contact between those is H–O at 1.85 Å. Between atoms other than H it is O–O at 2.81 Å.", "The relaxed crystal is itself among the listed phases, one from the Materials Project, and the Materials Project or the COD lists a sample in its space group.", "No moments survive from a start with parallel spins.", "The band gap is direct, at Γ."]}, "run_times": {"relaxation_and_ground_state": ["The learned potential PET-MAD, first guess at the structure, which DFT may not use (80 atoms): 26 s on 4 vCPUs (AMD EPYC).", "r²SCAN+rVV10 single point, 2 runs (80 atoms, 12 k-points, spin-polarised): 14 to 19 s each on 16 vCPUs (AMD EPYC).", "r²SCAN+rVV10 relaxation, 4 runs (80 atoms): from 11 s (12 k-points, 2 steps) to 27 s (12 k-points, 9 steps) on 16 vCPUs (AMD EPYC), summing to 79 s.", "r²SCAN+rVV10 single point with band energies, 2 runs (80 atoms, 16 k-points): 11 s (bands at 5 k-points) and 29 s (bands at 44 k-points) on 16 vCPUs (AMD EPYC).", "Together these used 42 vCPU-minutes."]}}